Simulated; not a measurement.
{"formula": "CsIOF4", "space_group": "Pnma", "property": "large polarons", "method": {"name": "r²SCAN, by Fröhlich's model and Feynman's solution of it, from the band masses, the Born charges and the vibrations at Γ", "program": "dft", "known_error": "In our tests on six simple semiconductors and halides, the electrons' coupling lay within 20% of the value that follows from measurements in five (listed by Devreese, arXiv:cond-mat/0004497) and was half of it in CuCl (whose measured phonon we took from memory), and holes, edges of d or f bands and compounds of Pb, Bi or Po weren't tested."}, "notes": ["Spin–orbit coupling is left out. Where an edge is made of the levels of I, other than s levels, it can change that carrier's mass severalfold, and the other values change with the mass.", "Masses are in electron masses, at the polar phonons' energy from each band edge, and α is the Fröhlich coupling. The model leaves out short-range forces, which can trap a carrier whatever its α.", "Here k is in the reciprocal vectors of the cell that is given.", "The remaining notes are on the crystal's structure and ground state.", "The gap of a halide in r²SCAN is typically 25 to 35% too narrow, by our tests.", "With spin–orbit coupling a gap in r²SCAN is usually too narrow, so it needn't be nearer the real one than the gap without."], "caution": "Some of these results are doubtful; see the notes after them.", "structure": {"cell": {"a": 6.166, "b": 6.057, "c": 15.399}, "sites": [["Cs", "4c", 0.2147, 0.25, 0.102], ["I", "4c", 0.2278, 0.25, 0.8378], ["O", "4c", 0.4877, 0.25, 0.6012], ["F", "8d", 0.098, 0.0162, 0.7613], ["F", "8d", 0.1529, 0.5207, 0.4159]], "relaxed_in": "r²SCAN", "starting_structure": "a measured one from the Crystallography Open Database"}, "values": {"electron_frohlich_coupling": null, "electron_polaron_binding_meV": null, "electron_polaron_mass_m_e": null, "hole_frohlich_coupling": null, "hole_polaron_binding_meV": null, "hole_polaron_mass_m_e": null, "mean_longitudinal_polar_phonon_meV": 25}, "ground_state": {"method": "r²SCAN", "program": "dft", "energy_above_hull_meV_per_atom": 0, "magnetic_order": "none"}, "notes_on_the_results": {"notes": ["ε∞ is 2.23 and ε₀ is 5.40, and 1/ε∞ − 1/ε₀, as a mean over directions, is 0.263. The longitudinal polar modes that screen most lie between 9 and 68 meV. One mean stands for them only roughly.", "Electrons, at the zone-boundary point k = (0, 0.5, 0.5): the conductivity mass is 2.7, and α uses ⟨√m⟩² = 4.4, over 2 bands. Summed over the polar modes, α is 13.90, and with a mean phonon of 26 meV the length √(ħ/2mω) is 5.8 Å. The polaron is bound by 603 meV, and its mass is 5500. With the band's anisotropy, the coupling is taken to add to the polaron's mass as α = 18.61 would in a round band. The bands' mixing, which is left out, would make the polaron heavier. By direction and band, the masses run from about 1.6 to 180 or more, so one mass stands for them only roughly. The polaron's binding and mass are unsure, since so strongly coupled a carrier may well trap itself and hop, which a large polaron's model doesn't describe. None of these numbers for the electrons counts as a value, since in some directions their band turns back short of the energy at which its mass is fitted, which can make the conductivity mass several times too light.", "Holes, at the zone-boundary point k = (0, 0.5, 0.5): the conductivity mass is 8.8, and α uses ⟨√m⟩² = 18, over 2 bands. Summed over the polar modes, α is 28.85, and with a mean phonon of 25 meV the length √(ħ/2mω) is 2.9 Å. The polaron is bound by 2300 meV, and its mass is 180000. With the band's anisotropy, the coupling is taken to add to the polaron's mass as α = 32.38 would in a round band. The bands' mixing, which is left out, would make the polaron heavier. By direction and band, the masses run from about 4.1 to 320 or more, so one mass stands for them only roughly. The polaron's binding and mass are unsure, since so strongly coupled a carrier may well trap itself and hop, which a large polaron's model doesn't describe. None of these numbers for the holes counts as a value, since in r²SCAN another valley at Γ, or a flat stretch of the band, lies within 0.05 eV of their edge, and the model leaves that out.", "The lowest vibration at Γ, at 18 cm⁻¹, is too near zero to tell whether the crystal would distort."]}, "run_times": {"this_property": ["r²SCAN DFPT Γ-point phonons, permittivity and Born charges with their ground state (28 atoms, 18 k-points, further k-points of its own for the field's response): 79 s on 16 vCPUs (Intel Xeon).", "r²SCAN single point with band energies (28 atoms, 18 k-points, bands at 56 k-points): 22 s on 16 vCPUs (Intel Xeon).", "r²SCAN single point with band energies, 3 runs (28 atoms, 18 k-points, bands at 4 k-points): 18 to 21 s each on 4 vCPUs (Intel Xeon), summing to 57 s.", "Together these used 31 vCPU-minutes."]}}